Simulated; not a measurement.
{"formula": "NaPb2GaBr6", "space_group": "R3", "property": "electric field gradients and quadrupole couplings", "method": {"name": "r²SCAN+rVV10", "program": "dft", "known_error": "In our tests on 74 crystals, 83 quadrupole couplings of various elements lay typically 10% from the measured ones, and within 25% four times in five, though small ones can be far off."}, "notes": ["The gradients are for atoms at rest. Vzz is the tensor's principal value of largest size. A coupling is the size of eQVzz/h, for the isotope's tabulated quadrupole moment Q (Stone, IAEA, INDC(NDS)-0833, 2021). A site's number counts its element's sites in the structure's order.", "Spin–orbit coupling is left out, which can move the gradients at and beside Pb. In our tests it moved some heavy elements' by next to nothing, and Bi's in Bi₂Se₃ by over half.", "We haven't compared a gradient at Pb1 and Pb2 with measurement, so the known error doesn't cover it.", "The remaining notes are on the crystal's structure and ground state.", "Without spin–orbit coupling, the gap in r²SCAN+rVV10 of a halide of Tl or Pb is typically about 10% too narrow.", "With spin–orbit coupling a gap in r²SCAN+rVV10 is usually too narrow, so it needn't be nearer the real one than the gap without."], "structure": {"cell": {"a": 7.566, "c": 20.517}, "sites": [["Na", "3a", 0, 0, 0], ["Pb", "3a", 0, 0, 0.1941], ["Pb", "3a", 0, 0, 0.6896], ["Ga", "3a", 0, 0, 0.4954], ["Br", "9b", 0.0097, 0.3199, 0.5977], ["Br", "9b", 0.037, 0.6747, 0.762]], "relaxed_in": "r²SCAN+rVV10", "starting_structure": "a calculated one from the Alexandria database"}, "values": {"sites": {"Na": {"Vzz_1e21_V_per_m2": 0.089, "asymmetry": 0.0, "isotope": "23Na", "quadrupole_coupling_size_MHz": 0.224, "highest_NQR_line_MHz": 0.112}, "Pb1": {"Vzz_1e21_V_per_m2": 0.88, "asymmetry": 0.0}, "Pb2": {"Vzz_1e21_V_per_m2": 1.95, "asymmetry": 0.0}, "Ga": {"Vzz_1e21_V_per_m2": 0.57, "asymmetry": 0.0, "isotope": "69Ga", "quadrupole_coupling_size_MHz": 2.35, "highest_NQR_line_MHz": 1.18}, "Br1": {"Vzz_1e21_V_per_m2": 13.1, "asymmetry": 0.57, "Vzz_axis": "at 73° to its shortest bond (to Na)", "isotope": "79Br", "quadrupole_coupling_size_MHz": 97.5, "highest_NQR_line_MHz": 51.3}, "Br2": {"Vzz_1e21_V_per_m2": 14.3, "asymmetry": 0.61, "Vzz_axis": "at 88° to its shortest bond (to Na)", "isotope": "79Br", "quadrupole_coupling_size_MHz": 107, "highest_NQR_line_MHz": 56.7}}}, "ground_state": {"method": "r²SCAN+rVV10", "program": "dft", "energy_above_hull_meV_per_atom": 82, "magnetic_order": "none"}, "notes_on_the_results": {"notes": ["By Löwdin's projections, Br1's p orbital along the axis of Vzz holds 1.72 electrons, and the two across it 1.87 each on average; Br2's p orbital along the axis of Vzz holds 1.70 electrons, and the two across it 1.86 each on average. These counts move charge from anions to cations, so they compare only between sites with like neighbours, and to about 0.03 electron. In our tests an imbalance of under 0.2 electron followed the gradient poorly."]}, "run_times": {"this_property": ["r²SCAN+rVV10 single point with electric field gradients (10 atoms, 5×5×5 k-mesh): 59 s on 4 vCPUs (Intel Xeon).", "r²SCAN+rVV10 single point (10 atoms, 5×5×5 k-mesh): 55 s on 4 vCPUs (Intel Xeon).", "Together these used 7.6 vCPU-minutes."]}}